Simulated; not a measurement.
{"formula": "Cr2N", "space_group": "Pbcn", "property": "band gap", "method": {"name": "HSE06, without phonons or spin–orbit coupling", "program": "dft", "known_error": "In our tests on 44 magnetic insulators of 3d metals, HSE06 missed the measured gap, mostly an edge of absorption, by 0.7 eV on average, and was usually too wide."}, "notes": ["HSE06's band edges were sought on its k-mesh, at points where the ground state's bands lie at or near their edges, and where its own levels pointed to a narrower gap. So a place that symmetry doesn't fix is usually taken from those bands, and is only rough.", "HSE06 can open a false gap in a magnetic chalcogenide, pnictide or intermetallic compound of V, Cr, Fe, Co or Ni that is really a metal, or make a real gap far too wide: in one of our tests three times the measured one.", "Coordinates of k are in the reciprocal axes of the conventional cell.", "The remaining notes are on the crystal's structure and ground state.", "r²SCAN can give a metal moments that are too large, or that the real one lacks, and can choose the wrong order.", "r²SCAN puts the magnetic metals Cr, Fe and Co too low in energy beside many of their compounds, so this crystal's energy above the hull may be too high."], "caution": "The crystal's structure or ground state is in some doubt; see the notes after the results.", "structure": {"cell": {"a": 4.529, "b": 5.608, "c": 4.928}, "sites": [["Cr", "8d", 0.2396, 0.1234, 0.0763], ["N", "4c", 0, 0.3738, 0.25]], "relaxed_in": "r²SCAN", "starting_structure": "a calculated one from the Alexandria database"}, "values": {"band_gap_eV": 0.53, "gap_type": "indirect", "valence_top_at": "near k = (0, 0.17, 0.5)", "conduction_bottom_at": "near k = (0.45, 0, 0)", "least_direct_gap_eV": 0.82, "least_direct_gap_at": "near k = (0.46, 0, 0.02)"}, "measured": ["Measured on Cr2N (P-31m): band gap 0 eV (metallic, no gap)."], "ground_state": {"method": "r²SCAN", "program": "dft", "energy_above_hull_meV_per_atom": 127, "band_gap_eV": 0.0, "magnetic_order": "antiferromagnetic"}, "notes_on_the_results": {"notes": ["The structure was relaxed as a metal's, since r²SCAN leaves it no gap.", "The remaining notes are on the crystal's structure and ground state.", "The ground state's bands, in r²SCAN, touch or overlap only slightly, and that functional can close a real gap."]}, "run_times": {"this_property": ["HSE06 single point with band energies, 5 runs (12 atoms, 108 k-points, spin-polarised): from 67 s (bands at 6 k-points) to 98 s (bands at 7 k-points) on 16 vCPUs (AMD EPYC), summing to 6.9 min.", "PBEsol+U single point, 2 runs (12 atoms, 24 k-points, spin-polarised): 10 to 12 s each on 4 vCPUs (AMD EPYC).", "PBEsol+U search for the lowest filling of the orbitals (12 atoms, 24 k-points, spin-polarised, light settings): 50 s on 4 vCPUs (AMD EPYC).", "HSE06 single point (12 atoms, 108 k-points, spin-polarised): 2.4 min on 16 vCPUs (AMD EPYC).", "Together these used 2.6 vCPU-hours."]}}